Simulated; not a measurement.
{"formula": "AlZr4S8", "space_group": "F-43m", "property": "electric field gradients and quadrupole couplings", "method": {"name": "r²SCAN", "program": "dft", "known_error": "In our tests on 74 crystals, none a known magnet or with a U, 83 quadrupole couplings lay typically 10% from the measured ones, but small ones can be far off, and in four salts with nearly degenerate d orbitals Fe's Mössbauer splittings were mostly 1.6 to 3 times too large."}, "notes": ["The gradients are those of the magnetic state, whose order, uneven filling of the orbitals or slight distortion can give a site a gradient or an asymmetry that the structure's symmetry forbids. An NQR line leaves out the hyperfine field of that order, which would split it."], "caution": "Some of these results are doubtful; see the notes after them.", "values": {"sites": null}, "structure": {"cell": {"a": 10.411}, "sites": [["Al", "4a", 0, 0, 0], ["Zr", "16e", 0.3844, 0.3844, 0.3844], ["S", "16e", 0.1267, 0.1267, 0.1267], ["S", "16e", 0.6261, 0.6261, 0.6261]], "relaxed_in": "r²SCAN", "starting_structure": "a guess, made by putting other elements into a structure that a learned potential had relaxed, and scaling its cell"}, "ground_state": {"method": "r²SCAN", "program": "dft", "energy_above_hull_meV_per_atom": 42, "magnetic_order": "antiferromagnetic", "kind_of_order_is_decided_in_this_method": false}, "notes_on_the_results": {"notes": ["The gradients are for atoms at rest. Vzz is the tensor's principal value of largest size, in 10²¹ V/m², and η its asymmetry. C_Q is the size of eQVzz/h, for ³³S, which has spin 3/2 and Q = −69.4 mb (Stone, IAEA, INDC(NDS)-0833, 2021). A site's number counts its element's sites in the structure's order. None is given as a value, since a gradient at S didn't settle.", "At S1, Vzz = +6.46 along ⟨111⟩ (towards a neighbouring Al) and η = 0.00, so ³³S has C_Q = 10.8 MHz and its NQR line at 5.42 MHz.", "The gradient at S2 didn't settle, since its Vzz of about +0.07 changes by 0.18 on a coarser mesh of k-points.", "By Löwdin's projections, S1's p orbital along the axis of Vzz holds 1.49 electrons, and the two across it 1.65 each on average. These counts move charge from anions to cations, so they compare only between sites with like neighbours, and to about 0.03 electron. In our tests an imbalance of under 0.2 electron followed the gradient poorly.", "Vzz at other sites: Al 0 by symmetry, Zr +2.22.", "At another element's site that isn't called unsure, a coarser mesh of k-points may change the gradient by up to a quarter, or by 0.04 × 10²¹ V/m² where it is small.", "The remaining notes are on the crystal's structure and ground state.", "The magnetic order is undecided, since the lowest states are too close to rank with confidence. Only some starts reach its moments, and DFT often gives such a metal moments that the real one lacks, so this one's may not be real."]}, "run_times": {"this_property": ["r²SCAN single point with electric field gradients, 2 runs (26 atoms, spin-polarised): 26 s (96 k-points) and 51 s (245 k-points) on 16 vCPUs (AMD EPYC).", "r²SCAN single point (26 atoms, 216 k-points, spin-polarised): 70 s on 16 vCPUs (AMD EPYC).", "Together these used 39 vCPU-minutes."]}}